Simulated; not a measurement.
{"formula": "SrAu10Al2", "space_group": "Fmmm", "property": "optical response and colour of a metal", "method": {"name": "r²SCAN", "program": "dft", "known_error": "In our tests on 21 metals, its reflectance near 633 nm missed the measured one by 4 percentage points in the median, but by 19 to 28 in copper, TiN and AuAl₂, and in an earlier test by 38 in VN."}, "notes": ["The spectrum is that of independent particles, without local fields or spin–orbit coupling. The free electrons' damping isn't calculated, but taken as 0.1 eV. The transitions between bands are smeared by 0.1 eV, and their lifetimes, which would smooth peaks and dips, are left out.", "A reflectance is a flat surface's at normal incidence, and the colour is that of its mirror reflection in daylight. They and ε are means over polarisations. The film is free-standing and has that mean ε, and the sunlight is AM1.5G. The sphere is far smaller than the wavelength, and a value for a range is a mean over photon energy.", "r²SCAN puts the filled d bands of Au too high, so any transitions from them begin too low, in a true metal by some tenths of an eV.", "The lowest plasmon is taken as the first energy at which ε₁ rises through zero with an ε₂ under 2, or under 5 if that zero is sharp."], "structure": {"cell": {"a": 5.529, "b": 12.328, "c": 14.498}, "sites": [["Sr", "4a", 0, 0, 0], ["Au", "8e", 0.25, 0.25, 0], ["Au", "16m", 0, 0.1141, 0.3746], ["Au", "16m", 0, 0.159, 0.1704], ["Al", "8d", 0.25, 0, 0.25]], "relaxed_in": "r²SCAN", "starting_structure": "a calculated one from the Alexandria database"}, "values": {"unscreened_plasma_energy_of_free_electrons_eV": 4.71, "least_unscreened_plasma_energy_over_polarisations_eV": 4.29, "polarisation_of_plasmon_and_onset": "along a", "lowest_plasmon_eV": null, "interband_onset_eV": null, "reflectance_percent": {"450 nm": 65, "550 nm": 73, "633 nm": 74, "650 nm": 73}, "permittivity_at_633_nm": {"ε1": -16, "ε2": 18}, "interband_ε2": {"0.5 eV": 97, "0.75 eV": 73, "1 eV": 58, "1.25 eV": 41, "1.5 eV": 28, "2 eV": 17, "3 eV": 6.4, "5 eV": 4.9}, "plasmonic_quality_−ε1/ε2_at_633_nm": 0.87, "colour_CIELAB": {"L*": 88, "a*": -2, "b*": 6, "C*": 6}, "sunlight_absorbed_by_an_opaque_piece_percent": 28, "daylight_through_a_10_nm_film_percent": 26, "width_of_hyperbolic_range_eV": 0.0, "absorption_of_a_small_sphere_in_water_um2_per_um3": {"400 to 700 nm": 22, "700 to 1350 nm": 3.2}, "mean_interband_ε2_from_800_to_2500_nm": 58}, "ground_state": {"method": "r²SCAN", "program": "dft", "energy_above_hull_meV_per_atom": 4, "magnetic_order": "none"}, "notes_on_the_results": {"notes": ["The free electrons' plasma energy is 4.71 eV (5.0 along a, 4.8 along b and 4.3 along c). The plasmon is given for light polarised along a, where the crystal conducts best. That polarisation's ε₁ first rises through zero at 6.55 eV, but with an ε₂ of 3.2 that is too damped to count as a plasmon. With such a loss a zero counts only if its width is under a fifth of its energy, and this one's width is more than that energy. That polarisation has no plasmon up to 22 eV.", "For light polarised along a, the ε₂ of the transitions between bands is already over 1 at 0.3 eV, the lowest energy that is looked at, so no onset is given.", "At 633 nm, by axis, ε is −21 + 10i along a, −11 + 21i along b and −15 + 24i along c. Depending on the polarisation, it reflects 84% along a, 66% along b and 70% along c, a contrast of 17 points by the unrounded values.", "The absorption of a small sphere of it in water has no strong, clear peak between 0.5 and 5 eV, but rises to 87 μm² per μm³ by 5 eV. The sphere's plasmon needs ε₁ near −3.5 and a small ε₂.", "From 6.27 eV to 6.88 eV, ε₁ is negative for one polarisation and positive for another. But to count as hyperbolic it has to be larger in size than ε₂ in both, and no such range is 0.05 eV wide. Within that stretch it comes nearest at 6.47 eV, where ε is −0.08 + 3.2i along a, 0.23 + 3.5i along b and −0.23 + 3.3i along c."]}, "run_times": {"this_property": ["r²SCAN single point with independent-particle optics (13 atoms, 256 k-points, 128-point k-mesh for the optics, 182 bands, k·p interpolation between the k-points): 2.6 min on 4 vCPUs (AMD EPYC)."]}}